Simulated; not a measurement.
{"material": "amorphous Al₇₈Hf₁₆Ta₆ oxide", "nominal_atomic_percent": {"Al": 29.55, "Hf": 6.06, "O": 62.12, "Ta": 2.27}, "how_its_cells_were_made": "The learned potential PET-MAD-S 1.6 cooled 6 melts of about 101 atoms (starting temperature 2900 to 3600 K) at 64 to 78 K/ps, with its pressure corrected to DFT's, to 45% of their starting temperature, and then to 300 K in a few ps. VASP, in r²SCAN+rVV10 without spin, then relaxed each glass's atoms and volume at 0 K. Springs kept the hot anions from pairing. So fast a quench leaves more disorder than a real glass has, and the composition may really crystallise or unmix.", "cell": "Number 3 of 6. One cell's values scatter about the glass's.", "atoms_in_the_cell": {"Al": 30, "Hf": 6, "O": 62, "Ta": 2}, "structure": {"method": "A learned potential's quench, last relaxed in r²SCAN+rVV10 by our DFT code.", "cubic_cell_side_angstrom": 10.33, "positions_angstrom": {"Al": [[6.19, 4.09, 1.16], [1.56, 2.0, 5.45], [7.17, 1.33, 7.01], [3.01, 1.1, 7.91], [2.19, 1.19, 0.5], [9.28, 5.01, 1.01], [0.93, 2.88, 2.48], [1.99, 8.23, 1.63], [4.7, 8.86, 3.02], [2.06, 5.9, 4.01], [9.03, 2.22, 4.46], [8.03, 7.51, 8.26], [3.85, 6.78, 6.81], [9.02, 5.49, 5.2], [1.08, 5.11, 6.47], [3.68, 3.97, 6.67], [8.56, 2.6, 0.39], [5.15, 2.2, 9.13], [2.49, 9.32, 5.65], [6.9, 7.29, 4.8], [3.55, 3.82, 3.44], [0.88, 8.02, 7.35], [10.03, 7.43, 0.31], [5.98, 9.04, 6.67], [6.8, 1.11, 2.48], [4.71, 5.55, 9.43], [1.56, 5.82, 9.54], [3.56, 3.45, 0.5], [5.15, 6.21, 2.43], [9.94, 7.58, 3.22]], "Hf": [[8.15, 4.28, 8.1], [10.22, 0.88, 8.45], [4.6, 1.09, 4.61], [6.51, 4.03, 4.71], [9.22, 9.6, 5.85], [7.41, 9.92, 9.78]], "O": [[8.67, 8.19, 9.8], [10.15, 5.62, 9.91], [2.05, 2.86, 1.11], [7.83, 4.35, 0.26], [8.56, 1.44, 2.96], [0.15, 8.75, 1.49], [7.02, 3.13, 6.87], [8.24, 1.11, 5.53], [2.54, 9.77, 0.69], [5.44, 5.83, 0.75], [3.92, 1.73, 10.3], [1.81, 4.29, 3.22], [9.15, 0.79, 0.09], [9.77, 3.42, 1.56], [2.74, 8.16, 6.92], [1.72, 1.46, 9.08], [6.42, 4.89, 2.9], [0.64, 9.38, 8.45], [4.51, 3.54, 1.97], [6.54, 1.24, 8.8], [2.97, 2.09, 4.02], [9.59, 4.78, 6.84], [5.67, 0.44, 6.31], [4.42, 5.26, 7.63], [5.21, 7.61, 6.04], [8.65, 6.97, 4.25], [5.89, 7.58, 3.34], [9.34, 7.8, 7.09], [7.35, 8.84, 5.54], [1.45, 7.41, 3.16], [6.9, 2.29, 1.14], [1.91, 3.47, 6.48], [2.79, 5.7, 5.76], [3.79, 5.69, 3.39], [7.15, 5.7, 5.63], [0.79, 1.02, 1.84], [3.82, 7.99, 1.74], [9.15, 2.76, 9.0], [0.8, 8.9, 5.68], [8.55, 3.88, 4.48], [5.32, 3.81, 9.8], [3.65, 9.45, 4.34], [1.57, 7.3, 0.16], [2.99, 4.88, 9.91], [0.46, 5.76, 4.93], [9.46, 6.53, 1.81], [8.42, 0.12, 7.75], [6.67, 8.67, 8.24], [1.31, 6.26, 7.85], [2.77, 0.72, 6.16], [4.53, 3.64, 5.13], [9.54, 9.35, 3.72], [4.16, 7.26, 9.09], [3.88, 10.03, 8.51], [5.62, 9.45, 0.25], [7.64, 9.95, 1.58], [4.1, 2.49, 7.7], [7.29, 5.98, 8.47], [0.41, 2.26, 4.15], [0.29, 1.18, 6.52], [5.35, 0.14, 2.92], [6.25, 2.12, 3.94]], "Ta": [[4.01, 8.9, 9.97], [9.51, 0.02, 2.04]]}}, "density": {"method": "The volume that VASP's r²SCAN+rVV10 gave after the learned potential's quench.", "known_error": "It was 4% from the measured density (root mean square) in 45 oxide glasses and dense films.", "g_per_cm3": 4.87}, "thermal_conductivity": {"method": "Calculated by the harmonic theory of Allen and Feldman, in r²SCAN+rVV10 without spin, by our plane-wave PAW DFT code. That relaxed the cell's atoms again at its volume, to 0.003 eV/Å, and found its force constants by perturbation theory, at 500 eV and Γ. They were interpolated to 4×4×4 wavevectors, with the long-ranged forces of the Born charges. A mode's diffusivity sums its couplings to the others by the heat flux, and we gave that sum's delta function a Gaussian's standard deviation of 1.5 meV, which is four spacings of the lower half of the modes. The modes have Bose–Einstein statistics, and the structure is frozen at every temperature. Anharmonicity, the long free paths of sound waves, any electrons' heat and a film's interfaces are left out.", "known_error": "It usually reads low, and it failed its check on films. For about 55 bulk oxide glasses at room temperature, it gave a median 0.8 of the measured value, and 0.65 to 1.1 for eight in ten. About a quarter of those were measured as diffusivities, which we multiplied by our own heat capacities. For 19 oxide and nitride films the median was 0.8 too, but that range was 0.5 to 1.6, and it predicted the changes between one laboratory's films no better than assuming none. In–Zn and In–Ga–Zn oxides read 0.45 to 0.75, and no oxide of Hf or Zr could be checked. Other temperatures are nearly unchecked, and the cold values can be much lower still, as Si₃N₄'s was at 100 K.", "at_300_k_w_per_m_k": 1.12, "along_x_y_and_z_at_300_k_w_per_m_k": [1.17, 1.1, 1.08], "by_temperature_w_per_m_k": {"100 K": 0.408, "150 K": 0.653, "200 K": 0.852, "250 K": 1.0, "300 K": 1.12, "400 K": 1.27, "500 K": 1.35, "600 K": 1.41}}, "dielectric_response": {"method": "Perturbation theory in r²SCAN+rVV10 by our DFT code, on a shifted 2×2×2 mesh, with the ions' part from the harmonic modes at Γ. One soft mode can dominate that part in a cell.", "known_error": "These weren't themselves checked against measurements. In 356 oxide cells both constants were a median 2% above those of a method in VASP, whose static constant erred by about 25% against measured oxides. That one was 1.6 to 1.8 times too high for five of nine films with much La or Zr, and only 0.4 to 0.6 of the four highest measured constants, those of Nb₂O₅, SrTa₂O₆, LaLuO₃ and a bismuth borate.", "electronic_dielectric_constant": 3.22, "static_dielectric_constant": 11.6, "mean_born_charges_e": {"Al": 2.88, "Hf": 4.57, "O": -2.0, "Ta": 5.27}}, "run_times": ["r²SCAN+rVV10 relaxation, perturbation theory with a field and Allen–Feldman sums in our DFT code (100 atoms): 394 s on 16 vCPUs (AMD EPYC)."]}